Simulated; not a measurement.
{"formula": "Zr6Ti12O", "space_group": "R-3m", "property": "orbital make-up of the electronic states", "method": {"name": "r²SCAN, with Löwdin's projections of the states", "program": "our DFT code", "known_error": "In our tests on 61 crystals, our DFT code and VASP agreed within 0.05 eV on a centre and 1 point on a share nine times in ten, but another choice of orbitals often changes a share by 10 to 60% of itself, and typically moves a centre by 0.1 eV, or by 0.3 for an early metal's d and 0.7 for a metal's p."}, "notes": ["Our DFT code projects the states on free atoms' orbitals, made orthogonal by Löwdin's method, and our own script averages over energy, so counts and shares are approximate.", "A shell's centre is the mean energy of the middle 80% of its filled states, over all its element's atoms, and its marks are the means around their 10% and 90% points. Its count includes its share of the bonds, so a formally empty shell has one too.", "What a shell has below the lowest energy that is counted, as in the 2s bands of N, O and F, is left out, so its count can be short.", "Energies are from the Fermi level, and states are counted down to −12 eV. A shell may have gaps between its marks, so its centre is a mean and needn't be a level. Weight in a distant band can pull a mark far out, and the centre too.", "Densities of states are of both spins, and are converged to about 5%, except beside narrow peaks and in dips. Those at the Fermi level are averaged over about 0.1 eV, so beside a steep edge they take in its tail.", "The rest of the states lies in shells that aren't named, such as most elements' outer s, or in no orbital, as between the atoms. Most metals' empty p shells aren't projected on, so their neighbours' counts and shares take in part of that weight."], "structure": {"cell": {"a": 9.167, "c": 14.499}, "sites": [["Zr", "18h", 0.1135, 0.8865, 0.7475], ["Ti", "18h", 0.1074, 0.8926, 0.0832], ["Ti", "18h", 0.1105, 0.8895, 0.4228], ["O", "3a", 0, 0, 0]], "relaxed_in": "r²SCAN", "starting_structure": "a calculated one from the Alexandria database"}, "values": {"filled_shells": {"Zr 4d": {"electrons_per_atom": 3.3, "centre_eV": -1.6, "lower_mark_eV": -2.8, "upper_mark_eV": -0.5}, "Ti 3d": {"electrons_per_atom": 2.8, "centre_eV": -1.33, "lower_mark_eV": -2.7, "upper_mark_eV": -0.4}, "O 2p": {"electrons_per_atom": 4.9, "centre_eV": -7.54, "lower_mark_eV": -7.6, "upper_mark_eV": -6.1}}, "states_at_the_fermi_level_per_eV_per_atom": 0.88, "mean_states_per_eV_per_atom_in_ranges_from_the_fermi_level": {"−1.5 to 0 eV": 1.15, "−0.3 to 0 eV": 0.76, "0 to 0.3 eV": 1.17, "0 to 1.5 eV": 1.64}, "shares_at_the_fermi_level_percent": {"Ti 3d": 64, "Zr 4d": 26, "the rest": 10}, "states_at_the_fermi_level_per_eV_per_atom_of_its_element": {"Zr 4d": 0.72, "Ti 3d": 0.89, "O 2p": 0.017}}, "ground_state": {"method": "r²SCAN", "program": "our DFT code", "energy_above_hull_meV_per_atom": 70, "magnetic_order": "none"}, "notes_on_the_results": {"notes": ["Within 1.5 eV of the Fermi level the density of states, per eV and atom and averaged over about 0.1 eV, is highest (1.99) at +1.20 eV. Within 1.5 eV of the Fermi level it is lowest (0.73) at −0.25 eV."]}, "run_times": {"this_property": ["Our DFT code, r²SCAN single point with density of states (19 atoms, 5×5×5 k-mesh, 10×10×10 k-mesh for the density of states): 41 s on 16 vCPUs (AMD EPYC)."]}}